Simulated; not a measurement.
{"material": "MoTe₂ on MoSeTe", "family": "stacked monolayers of transition-metal dichalcogenides", "design": {"first": "MoSeTe", "second": "MoTe2"}, "what": "The band offsets of one monolayer on another. The barrier for an electron is the second sheet's conduction edge less the first's, and for a hole the first's valence edge less the second's. Where a sheet's two faces are of different elements, the one named last faces the other sheet. A polar sheet's free structure may be given either way up. No sheet's stability was tested. Structures are Cartesian, in Å.", "method": "Each free sheet is relaxed in r²SCAN+rVV10 within its structure type, after a rough relaxation in PBEsol. Its band edges against the vacuum are HSE06's, with r²SCAN's shift by spin–orbit coupling. A slightly strained common cell, relaxed in r²SCAN+rVV10, adds the dipole that joining makes. It stands for a twisted or incommensurate stack, on which the spacing and binding depend. The sheets' mixing of states and screening of each other are left out, as are excitons, and an alloy is one ordered cell. All is in VASP, without spin polarisation.", "check_against_measurements": {"summary": "Five measured barriers for electrons, all between dichalcogenides of Mo, W or Pt, were missed by 0.07 eV on average, and the difference between two that share a sheet by 0.13 eV, against 0.29 for predicting no change. Three are differences of excitons' energies that neglect their binding, so are probably too small (Baranowski 2017, Catanzaro 2023, Zhao 2024), one is converted from a valence offset (Li 2021, with Goryca 2019's gaps), and the only one from tunnelling spectra was missed by 0.26 eV (Zhang 2025). No polar sheet, no sheet of Zr, Hf or Pd, and no gap or binding energy was checked.", "properties": {"barrier for electrons": {"bar": "missed, with only five measured junctions and four independent changes, where it asks for six of each (their error in a change was 0.13 eV, against 0.29 for predicting none)", "least_change_taken_as_resolved": "0.3 eV"}}, "failed": {"barrier for holes": "an error in a change of 1.12 eV, against a bar of 0.35 and 1.07 for predicting no change, mostly through three doubtful measurements among nine"}}, "caution": "Some of these results are doubtful; see the notes after them.", "first": {"name": "MoSeTe", "formula": "MoTeSe", "structure_type": "trigonal prisms, like MoS₂", "edges_against_the_facing_vacuum_eV": {"r2SCAN": {"valence": -4.926, "conduction": -3.547}, "HSE06": {"valence": -5.104, "conduction": -3.388}, "HSE06_with_spin_orbit_shift": {"valence": -4.988, "conduction": -3.395}}, "edges_in_this_cell's_zone": ["K", "K"], "gap_eV": 1.592, "least_direct_gap_eV": 1.592, "vacuum_rise_from_far_to_facing_side_eV": -0.82, "before_relaxing": {"symbols": ["Se", "Mo", "Te"], "cell": [[3.3536, 0.0, 0.0], [-1.6768, 2.904303, 0.0], [0.0, 0.0, 17.613473]], "positions": [[-0.0, 1.936202, 7.0], [0.0, 0.0, 8.674731], [-0.0, 1.936202, 10.613473]]}, "relaxed": {"symbols": ["Se", "Mo", "Te"], "cell": [[3.423682, 0.0, 0.0], [-1.711841, 2.964995, 0.0], [0.0, 0.0, 17.458476]], "positions": [[-0.0, 1.976664, 7.0], [-0.0, 0.0, 8.606471], [-0.0, 1.976664, 10.458476]]}}, "second": {"name": "MoTe2", "formula": "MoTe2", "structure_type": "trigonal prisms, like MoS₂", "edges_against_the_facing_vacuum_eV": {"r2SCAN": {"valence": -5.036, "conduction": -3.867}, "HSE06": {"valence": -5.216, "conduction": -3.713}, "HSE06_with_spin_orbit_shift": {"valence": -5.084, "conduction": -3.716}}, "edges_in_this_cell's_zone": ["K", "K"], "gap_eV": 1.367, "least_direct_gap_eV": 1.367, "vacuum_rise_from_far_to_facing_side_eV": 0.0, "before_relaxing": {"symbols": ["Te", "Mo", "Te"], "cell": [[3.5894, 0.0, 0.0], [-1.7947, 3.108512, 0.0], [0.0, 0.0, 17.58497]], "positions": [[0.0, 2.072341, 7.0], [0.0, 0.0, 8.792485], [0.0, 2.072341, 10.58497]]}, "relaxed": {"symbols": ["Te", "Mo", "Te"], "cell": [[3.542262, 0.0, 0.0], [-1.771131, 3.067689, 0.0], [0.0, 0.0, 17.591053]], "positions": [[-0.0, 2.045126, 7.0], [-0.0, 0.0, 8.795526], [-0.0, 2.045126, 10.591053]]}}, "alignment": "type II, with electrons in MoTe₂ and holes in MoSeTe, 1.32 eV apart", "barriers_from_first_into_second_eV": {"electron": -0.277, "hole": 0.052}, "stack": {"principal_strains": [[-0.003, -0.003], [0.003, 0.003]], "spacing_A": 3.919, "rigid_binding_meV_per_A2": 17.13, "rise_of_second_sheet_by_the_dipole_eV": 0.044, "before_relaxing": {"symbols": ["Se", "Mo", "Te", "Se", "Mo", "Te", "Se", "Mo", "Te", "Se", "Mo", "Te", "Se", "Mo", "Te", "Se", "Mo", "Te", "Se", "Mo", "Te", "Se", "Mo", "Te", "Se", "Mo", "Te", "Se", "Mo", "Te", "Se", "Mo", "Te", "Se", "Mo", "Te", "Se", "Mo", "Te", "Te", "Mo", "Te", "Te", "Mo", "Te", "Te", "Mo", "Te", "Te", "Mo", "Te", "Te", "Mo", "Te", "Te", "Mo", "Te", "Te", "Mo", "Te", "Te", "Mo", "Te", "Te", "Mo", "Te", "Te", "Mo", "Te", "Te", "Mo", "Te", "Te", "Mo", "Te"], "cell": [[12.307563, 0.0, 0.0], [-6.15378, 10.658662, 0.0], [0.0, 0.0, 24.631529]], "positions": [[-1.420102, 8.472269, 7.0], [-2.840206, 9.838765, 8.606471], [-1.420102, 8.472269, 10.458476], [1.893473, 7.652372, 7.0], [0.473369, 9.018868, 8.606471], [1.893473, 7.652372, 10.458476], [5.207047, 6.832475, 7.0], [3.786943, 8.198971, 8.606471], [5.207047, 6.832475, 10.458476], [8.520621, 6.012578, 7.0], [7.100518, 7.379074, 8.606471], [8.520621, 6.012578, 10.458476], [-0.473367, 5.192681, 7.0], [-1.89347, 6.559177, 8.606471], [-0.473367, 5.192681, 10.458476], [2.840208, 4.372784, 7.0], [1.420104, 5.73928, 8.606471], [2.840208, 4.372784, 10.458476], [6.153782, 3.552887, 7.0], [4.733678, 4.919382, 8.606471], [6.153782, 3.552887, 10.458476], [9.467357, 2.73299, 7.0], [8.047253, 4.099485, 8.606471], [9.467357, 2.73299, 10.458476], [0.473368, 1.913093, 7.0], [-0.946735, 3.279588, 8.606471], [0.473368, 1.913093, 10.458476], [3.786943, 1.093196, 7.0], [2.366839, 2.459691, 8.606471], [3.786943, 1.093196, 10.458476], [7.100517, 0.273299, 7.0], [5.680414, 1.639794, 8.606471], [7.100517, 0.273299, 10.458476], [4.260312, 10.112063, 7.0], [8.993988, 0.819897, 8.606471], [4.260312, 10.112063, 10.458476], [-4.733676, 9.292166, 7.0], [0.0, 0.0, 8.606471], [-4.733676, 9.292166, 10.458476], [8.515042, 0.17, 17.631529], [9.540672, 1.946444, 15.836003], [8.515042, 0.17, 14.040476], [5.438152, 5.499331, 17.631529], [6.463782, 7.275775, 15.836003], [5.438152, 5.499331, 14.040476], [5.438151, 1.946444, 17.631529], [6.463782, 3.722887, 15.836003], [5.438151, 1.946444, 14.040476], [-0.715629, 9.052218, 17.631529], [6.463781, 0.17, 15.836003], [-0.715629, 9.052218, 14.040476], [2.361261, 7.275775, 17.631529], [3.386892, 9.052218, 15.836003], [2.361261, 7.275775, 14.040476], [2.361261, 3.722887, 17.631529], [3.386891, 5.499331, 15.836003], [2.361261, 3.722887, 14.040476], [2.36126, 0.17, 17.631529], [3.386891, 1.946444, 15.836003], [2.36126, 0.17, 14.040476], [-0.71563, 5.499331, 17.631529], [0.310001, 7.275775, 15.836003], [-0.71563, 5.499331, 14.040476], [-0.71563, 1.946444, 17.631529], [0.31, 3.722887, 15.836003], [-0.71563, 1.946444, 14.040476], [5.438152, 9.052218, 17.631529], [0.31, 0.17, 15.836003], [5.438152, 9.052218, 14.040476], [-3.79252, 7.275775, 17.631529], [-2.76689, 9.052218, 15.836003], [-3.79252, 7.275775, 14.040476], [8.515042, 3.722887, 17.631529], [-2.76689, 5.499331, 15.836003], [8.515042, 3.722887, 14.040476]]}, "relaxed": {"symbols": ["Se", "Mo", "Te", "Se", "Mo", "Te", "Se", "Mo", "Te", "Se", "Mo", "Te", "Se", "Mo", "Te", "Se", "Mo", "Te", "Se", "Mo", "Te", "Se", "Mo", "Te", "Se", "Mo", "Te", "Se", "Mo", "Te", "Se", "Mo", "Te", "Se", "Mo", "Te", "Se", "Mo", "Te", "Te", "Mo", "Te", "Te", "Mo", "Te", "Te", "Mo", "Te", "Te", "Mo", "Te", "Te", "Mo", "Te", "Te", "Mo", "Te", "Te", "Mo", "Te", "Te", "Mo", "Te", "Te", "Mo", "Te", "Te", "Mo", "Te", "Te", "Mo", "Te", "Te", "Mo", "Te"], "cell": [[12.307563, 0.0, 0.0], [-6.15378, 10.658662, 0.0], [0.0, 0.0, 24.972307]], "positions": [[-1.420571, 8.472175, 7.000184], [-2.841061, 9.838937, 8.610601], [-1.422463, 8.469796, 10.46514], [1.893398, 7.652759, 7.000026], [0.471703, 9.019269, 8.608961], [1.889889, 7.65434, 10.462551], [5.207399, 6.83255, 7.00112], [3.786691, 8.199742, 8.60983], [5.206491, 6.834191, 10.468126], [8.520134, 6.012561, 7.000331], [7.100898, 7.379061, 8.610975], [8.521452, 6.008681, 10.467984], [-0.473265, 5.192483, 7.0], [-1.893822, 6.558194, 8.608651], [-0.471588, 5.190898, 10.461145], [2.840595, 4.37249, 7.000104], [1.420484, 5.73979, 8.607519], [2.842858, 4.376464, 10.464374], [6.153861, 3.552929, 7.002095], [4.734772, 4.920431, 8.610179], [6.154931, 3.553452, 10.471638], [9.46714, 2.732649, 7.001306], [8.047785, 4.098578, 8.610814], [9.468514, 2.730818, 10.469379], [0.473328, 1.912235, 7.000568], [-0.946075, 3.278288, 8.60912], [0.476358, 1.913926, 10.466843], [3.786864, 1.093443, 7.001309], [2.367556, 2.460348, 8.609971], [3.787815, 1.094527, 10.46985], [7.100569, 0.273698, 7.000539], [5.680058, 1.64033, 8.611097], [7.097176, 0.273589, 10.470007], [4.260971, 10.112235, 7.000714], [8.993368, 0.819231, 8.610837], [4.25825, 10.112815, 10.469036], [-4.734216, 9.292568, 7.000583], [8.1e-05, -0.000264, 8.611156], [-4.733452, 9.291344, 10.469382], [8.515075, 0.169975, 17.972031], [9.540166, 1.947248, 16.179411], [8.51655, 0.171263, 14.384285], [5.438019, 5.499391, 17.97204], [6.463441, 7.275539, 16.178565], [5.438221, 5.495707, 14.384791], [5.438171, 1.946433, 17.971784], [6.463275, 3.722489, 16.179615], [5.439498, 1.945738, 14.382366], [-0.715721, 9.05207, 17.971856], [6.464958, 0.170638, 16.179849], [-0.711625, 9.055214, 14.38792], [2.361339, 7.275837, 17.972036], [3.387824, 9.052607, 16.179253], [2.363977, 7.273464, 14.390691], [2.361138, 3.722739, 17.971901], [3.387097, 5.49798, 16.180226], [2.359781, 3.719563, 14.388887], [2.361139, 0.169887, 17.972], [3.387206, 1.945244, 16.179362], [2.361721, 0.170472, 14.384508], [-0.71571, 5.49934, 17.972307], [0.310613, 7.2763, 16.180638], [-0.717593, 5.501404, 14.392228], [-0.715498, 1.946457, 17.97186], [0.309127, 3.72256, 16.180166], [-0.719265, 1.947223, 14.386128], [5.438109, 9.052173, 17.971705], [0.30987, 0.169959, 16.178331], [5.438929, 9.051196, 14.384548], [-3.79254, 7.275876, 17.971841], [-2.766594, 9.052736, 16.178923], [-3.792358, 7.277738, 14.385736], [8.514976, 3.722859, 17.971743], [-2.768236, 5.500173, 16.180042], [8.512438, 3.724566, 14.383788]]}}, "notes_on_the_results": {"warnings": ["One barrier is too near zero for this method to settle the type of alignment."]}, "run_times": ["r²SCAN+rVV10 relaxation of a free sheet in VASP, on 9×9 k-points, 2 runs (3 atoms): 271 to 276 s each on 16 vCPUs (Intel Xeon).", "r²SCAN and HSE06 bands of a free sheet in VASP, on 18×18 k-points, 2 runs (3 atoms): 262 to 312 s each on 16 vCPUs (Intel Xeon).", "r²SCAN bands of a free sheet with spin–orbit coupling in VASP, on 36×36 k-points, 2 runs (3 atoms): 416 to 440 s each on 16 vCPUs (Intel Xeon).", "r²SCAN+rVV10 search for the stack's spacing in VASP, on 2×2 k-points (75 atoms): 11,995 s on 60 vCPUs (Intel Xeon).", "r²SCAN+rVV10 relaxation of the stack in VASP, on 2×2 k-points (75 atoms): 2,262 s on 60 vCPUs (Intel Xeon).", "r²SCAN+rVV10 energy and dipole of the stack in VASP, on 2×2 k-points (75 atoms): 1,067 s on 60 vCPUs (AMD EPYC).", "r²SCAN+rVV10 energy and dipole of the stack's lower sheet in VASP, on 2×2 k-points (39 atoms): 1,154 s on 60 vCPUs (AMD EPYC).", "r²SCAN+rVV10 energy and dipole of the stack's upper sheet in VASP, on 2×2 k-points (36 atoms): 769 s on 60 vCPUs (Intel Xeon)."]}